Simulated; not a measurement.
{"material": "amorphous SiO₂/largely crystalline HfO₂ with an oxide layer of 75% Ca and 25% Nb", "family": "dipole layers between amorphous silica and largely crystalline hafnia", "design": {"dopant": "Nb", "codopant": "Ca", "share": 75}, "added_cations_1e14_per_cm2": {"Ca": 5.44, "Nb": 1.81}, "method": "Learned potentials made this structure. NEP89 quenched the two films, and PET-MAD relaxed them, and then, with every mass set to 25 u, melted the middle of the stack at 5000 K, held it at 3200 K for 4.5 ps, cooled it to 1400 K in 9 ps and then to 100 K, and relaxed it. r²SCAN at 500 eV (PAW, Γ point, dipole correction) then relaxed it for up to 12 steps, towards 0.12 eV/Å. Atoms tagged 0 stayed where the potentials put them, and those tagged 2 moved as one body. The undoped stacks' and crystalline oxides' values were calculated beforehand in the DFT code, with the same PAW files. A threshold shift is the vacuum step of a blank, which is the same stack with a layer of HfO₂, less this stack's.", "check_against_measurements": "This method missed its check: for six elements, differences between mean shifts were 0.32 V off, where 0.25 was allowed and predicting no change gives 0.44. That supports a large change's direction, and not its size. The other quantities are unchecked. No measured shift was compared for Ca. No measured shift was compared for Nb.", "limits": "There is no silicon channel, gate metal or fixed charge, and the layer was put at the interface by hand. The potentials have no explicit long-range electrostatics. PET-MAD's energies favour large dipoles more than r²SCAN's do, so it probably exaggerates differences between layers. The slab's free faces can set its gap. The melt's height is fixed by an assumed volume for each oxide, which the added thickness mostly repeats.", "note": "This is one small glass. Its step scatters from glass to glass by 0.6 to 1.2 V, depending on the layer, so only the mean of many is a prediction. A state's shares are as the DFT code divides it among the atoms, and another division would give other shares.", "zero_of_the_shifts": "The blank only adds HfO₂ to HfO₂, which should shift nothing, yet its vacuum step lies 0.26 ± 0.05 V from that of the stack with no layer, for an unknown cause. So the zero of these shifts is unsure by about that much, and those from the blank were mostly more negative than the measured ones.", "threshold_shift_of_all_cells_V": {"mean": -0.777, "standard_error": 0.077, "cells": 128, "mean_from_the_stack_with_no_layer": -0.513}, "r2SCAN": {"vacuum_step_hafnia_less_silica_eV": 0.699, "slab_gap_eV": 3.24, "highest_filled_state_shares": {"O": 0.93, "Si": 0.0, "Hf": 0.04, "Ca": 0.02, "Nb": 0.0}, "lowest_empty_state_shares": {"O": 0.69, "Si": 0.25, "Hf": 0.0, "Ca": 0.05, "Nb": 0.01}, "threshold_shift_V": -2.401, "largest_force_left_eV_per_angstrom": 0.098, "dopants": {"Ca": {"effective_coordination_number": 4.65, "oxygen_bond_angstrom": 2.324, "share_of_its_oxygens_on_Si": 0.46, "share_of_its_oxygens_on_Hf": 0.46}, "Nb": {"effective_coordination_number": 4.46, "oxygen_bond_angstrom": 1.926, "share_of_its_oxygens_on_Si": 0.1, "share_of_its_oxygens_on_Hf": 0.6}}, "Si_O_Si_bridges": 45, "oxygens_on_one_Si": 6, "O_O_bonds": 0}, "structure_from_the_learned_potentials": {"cell_angstrom": [10.5, 10.5, 29.0], "elements": "O O O O O Si Si Si Si O Si Si O O O O O O O O Si Si O O Si Si O O O O Si O O Si Si O O Si O O Si Si Si Si O Si O O O O O O Si Si O O O Si O O O O O Si O O O O O Si O O Hf O Hf Hf Hf Hf O O O O O O O O O O O Hf O O O O O O O O O O O O O O Hf Hf Hf O O O O O Hf Hf Hf O O O O O Hf Hf Hf Hf Hf Hf O Hf O Hf Hf O O O O O Hf Hf O O Hf O O O O Ca O Ca O O O O Ca Ca Nb O O Ca Nb Ca O O O", "tags": "0110100111100100111001010110001111000011111110111000011100000000001110012211112111212112212221211212122112122121212112121221222211221111212221121111111111111111111", "positions_angstrom": [[1.5, 6.109, 8.638], [0.154, 2.012, 11.536], [9.136, 10.277, 12.126], [9.453, 1.032, 5.311], [10.433, 8.1, 15.004], [4.208, 8.184, 6.316], [9.647, 2.476, 6.106], [6.864, 7.849, 12.961], [7.904, 0.187, 13.115], [3.427, 9.398, 10.348], [7.129, 4.213, 9.615], [3.072, 6.487, 8.504], [7.533, 4.379, 8.007], [10.289, 5.117, 12.281], [8.498, 3.562, 5.692], [2.8, 2.696, 7.63], [2.173, 1.748, 9.847], [0.583, 3.997, 9.987], [5.758, 7.43, 11.703], [9.347, 2.106, 7.669], [7.524, 4.675, 6.421], [9.972, 4.914, 10.778], [7.769, 8.031, 7.75], [4.534, 5.168, 12.069], [6.704, 9.218, 7.779], [0.356, 7.157, 8.934], [4.097, 6.639, 19.676], [3.265, 4.152, 5.546], [8.193, 6.123, 6.036], [9.105, 8.671, 5.51], [1.358, 2.815, 10.786], [7.245, 1.586, 12.509], [9.341, 0.508, 9.771], [5.985, 1.968, 11.569], [9.963, 10.041, 5.822], [0.976, 9.902, 5.303], [5.645, 8.907, 6.594], [2.952, 1.328, 8.494], [5.426, 0.527, 11.077], [2.434, 3.448, 11.804], [4.999, 6.197, 10.944], [1.91, 8.893, 10.818], [10.196, 0.502, 11.178], [3.723, 3.865, 12.651], [9.823, 6.445, 9.978], [2.338, 2.895, 6.073], [6.355, 2.91, 10.234], [3.798, 6.608, 9.961], [6.227, 5.57, 9.983], [3.351, 7.867, 7.669], [0.69, 3.065, 5.941], [9.98, 10.101, 7.444], [4.397, 5.188, 6.184], [4.772, 10.153, 9.908], [5.939, 9.126, 9.247], [0.947, 3.591, 16.111], [5.934, 4.643, 5.981], [2.359, 10.478, 5.918], [3.961, 5.355, 7.752], [3.424, 9.337, 5.496], [2.252, 0.192, 7.55], [2.692, 1.472, 5.323], [4.458, 0.77, 8.758], [8.807, 7.499, 6.643], [10.143, 7.243, 7.506], [4.354, 6.725, 5.569], [1.03, 8.505, 9.444], [8.489, 4.33, 10.435], [4.859, 2.696, 12.489], [9.003, 0.622, 8.226], [7.481, 0.161, 7.796], [1.076, 10.207, 11.258], [3.968, 5.006, 23.268], [5.118, 3.255, 23.693], [8.229, 8.505, 19.548], [5.412, 3.345, 17.534], [0.277, 6.75, 18.486], [0.242, 10.434, 18.348], [10.368, 3.265, 23.697], [2.811, 9.425, 14.973], [3.577, 3.214, 16.538], [1.549, 3.364, 20.018], [2.676, 3.262, 23.644], [4.538, 5.484, 17.002], [5.439, 5.006, 21.879], [0.86, 10.212, 16.467], [6.728, 4.96, 18.137], [5.438, 8.508, 21.877], [10.365, 10.264, 23.692], [5.67, 10.254, 18.133], [7.923, 10.262, 23.643], [7.965, 8.512, 21.685], [5.439, 1.509, 21.874], [1.821, 8.155, 17.864], [2.674, 10.259, 23.64], [6.796, 10.192, 19.887], [1.554, 6.743, 20.05], [2.718, 1.514, 21.685], [1.618, 1.604, 18.159], [2.716, 8.513, 21.68], [6.922, 3.309, 20.166], [5.116, 10.258, 23.69], [5.113, 6.756, 23.692], [8.268, 7.46, 12.273], [5.613, 6.748, 18.298], [1.304, 10.264, 22.167], [3.108, 1.487, 19.521], [7.967, 5.01, 21.688], [10.364, 6.761, 23.693], [4.066, 10.248, 19.864], [7.922, 6.765, 23.643], [9.243, 10.35, 19.726], [6.557, 3.258, 22.167], [8.119, 1.648, 19.573], [1.307, 3.265, 22.169], [1.55, 10.145, 19.909], [6.79, 6.76, 20.056], [7.968, 1.514, 21.686], [7.114, 8.097, 17.899], [7.926, 3.262, 23.644], [2.968, 4.951, 19.65], [3.966, 8.507, 23.266], [9.216, 8.511, 23.271], [8.142, 4.965, 19.581], [6.553, 6.758, 22.168], [9.22, 5.011, 23.272], [2.672, 6.763, 23.636], [3.972, 1.508, 23.268], [4.528, 8.529, 18.024], [0.325, 3.318, 18.27], [6.555, 10.26, 22.167], [0.188, 8.513, 21.881], [4.115, 3.344, 19.363], [6.75, 1.826, 18.126], [2.09, 6.488, 15.656], [6.312, 3.374, 15.801], [9.22, 1.514, 23.272], [3.059, 8.515, 19.515], [0.19, 1.517, 21.881], [2.717, 5.008, 21.683], [1.302, 6.762, 22.164], [9.692, 5.077, 18.005], [9.548, 1.633, 17.844], [0.188, 5.012, 21.879], [9.326, 6.766, 19.879], [8.125, 8.789, 15.811], [6.659, 10.297, 16.487], [2.675, 1.087, 16.099], [1.794, 5.058, 18.0], [3.388, 4.304, 14.16], [8.499, 0.306, 14.563], [9.76, 8.512, 18.035], [10.489, 7.178, 12.959], [7.826, 1.717, 16.085], [1.566, 8.477, 15.826], [4.264, 1.17, 17.777], [6.623, 7.175, 14.382], [5.561, 5.25, 14.908], [2.455, 4.64, 16.019], [7.71, 7.47, 10.215], [1.836, 7.752, 11.876], [6.794, 9.481, 13.032], [9.386, 3.278, 19.737]]}, "structure_after_r2SCAN": {"cell_angstrom": [10.5, 10.5, 29.0], "elements": "O O O O O Si Si Si Si O Si Si O O O O O O O O Si Si O O Si Si O O O O Si O O Si Si O O Si O O Si Si Si Si O Si O O O O O O Si Si O O O Si O O O O O Si O O O O O Si O O Hf O Hf Hf Hf Hf O O O O O O O O O O O Hf O O O O O O O O O O O O O O Hf Hf Hf O O O O O Hf Hf Hf O O O O O Hf Hf Hf Hf Hf Hf O Hf O Hf Hf O O O O O Hf Hf O O Hf O O O O Ca O Ca O O O O Ca Ca Nb O O Ca Nb Ca O O O", "tags": "0110100111100100111001010110001111000011111110111000011100000000001110012211112111212112212221211212122112122121212112121221222211221111212221121111111111111111111", "positions_angstrom": [[1.5, 6.109, 8.638], [0.144, 2.011, 11.522], [9.142, 10.313, 12.179], [9.453, 1.032, 5.311], [10.2, 8.159, 15.003], [4.208, 8.184, 6.316], [9.647, 2.476, 6.106], [6.863, 7.828, 12.963], [7.866, 0.184, 13.127], [3.401, 9.388, 10.336], [7.114, 4.206, 9.617], [3.072, 6.487, 8.504], [7.533, 4.379, 8.007], [10.265, 5.053, 12.277], [8.498, 3.562, 5.692], [2.8, 2.696, 7.63], [2.164, 1.744, 9.838], [0.578, 3.986, 9.966], [5.773, 7.411, 11.683], [9.347, 2.106, 7.669], [7.524, 4.675, 6.421], [9.966, 4.897, 10.768], [7.769, 8.031, 7.75], [4.505, 5.152, 12.023], [6.704, 9.218, 7.779], [0.354, 7.152, 8.941], [3.81, 6.682, 19.688], [3.265, 4.152, 5.546], [8.193, 6.123, 6.036], [9.105, 8.671, 5.51], [1.352, 2.813, 10.783], [7.222, 1.578, 12.488], [9.322, 0.482, 9.776], [5.951, 1.968, 11.575], [9.963, 10.041, 5.822], [0.976, 9.902, 5.303], [5.645, 8.907, 6.594], [2.952, 1.328, 8.494], [5.389, 0.529, 11.078], [2.418, 3.437, 11.804], [4.999, 6.192, 10.934], [1.878, 8.884, 10.812], [10.178, 0.502, 11.191], [3.693, 3.882, 12.672], [9.824, 6.428, 9.974], [2.338, 2.895, 6.073], [6.336, 2.906, 10.234], [3.806, 6.624, 9.946], [6.221, 5.564, 9.964], [3.351, 7.867, 7.669], [0.69, 3.065, 5.941], [9.98, 10.101, 7.444], [4.397, 5.188, 6.184], [4.75, 10.146, 9.915], [5.925, 9.129, 9.239], [0.744, 3.646, 16.109], [5.934, 4.643, 5.981], [2.359, 10.478, 5.918], [3.961, 5.355, 7.752], [3.424, 9.337, 5.496], [2.252, 0.192, 7.55], [2.692, 1.472, 5.323], [4.458, 0.77, 8.758], [8.807, 7.499, 6.643], [10.143, 7.243, 7.506], [4.354, 6.725, 5.569], [1.012, 8.519, 9.417], [8.483, 4.319, 10.416], [4.83, 2.705, 12.485], [9.003, 0.622, 8.226], [7.481, 0.161, 7.796], [1.058, 10.204, 11.248], [3.678, 5.043, 23.27], [4.828, 3.292, 23.695], [7.934, 8.543, 19.558], [5.14, 3.349, 17.573], [-0.02, 6.792, 18.506], [-0.051, 10.483, 18.363], [10.078, 3.302, 23.699], [2.57, 9.488, 15.019], [3.342, 3.256, 16.511], [1.259, 3.417, 20.003], [2.386, 3.3, 23.646], [4.213, 5.558, 16.993], [5.149, 5.043, 21.881], [0.569, 10.256, 16.476], [6.427, 5.005, 18.129], [5.148, 8.545, 21.879], [10.075, 10.301, 23.694], [5.389, 10.299, 18.116], [7.633, 10.299, 23.645], [7.675, 8.549, 21.687], [5.149, 1.546, 21.876], [1.539, 8.177, 17.869], [2.384, 10.296, 23.642], [6.512, 10.216, 19.874], [1.265, 6.776, 20.052], [2.428, 1.552, 21.687], [1.327, 1.648, 18.161], [2.426, 8.55, 21.682], [6.627, 3.346, 20.143], [4.825, 10.295, 23.692], [4.823, 6.793, 23.694], [8.274, 7.411, 12.297], [5.319, 6.797, 18.315], [1.014, 10.301, 22.169], [2.821, 1.527, 19.525], [7.677, 5.047, 21.69], [10.074, 6.798, 23.695], [3.79, 10.301, 19.866], [7.632, 6.802, 23.645], [8.969, 10.388, 19.745], [6.267, 3.296, 22.169], [7.838, 1.683, 19.581], [1.017, 3.302, 22.171], [1.276, 10.186, 19.9], [6.502, 6.799, 20.054], [7.678, 1.551, 21.688], [6.837, 8.107, 17.899], [7.635, 3.299, 23.646], [2.677, 5.005, 19.669], [3.676, 8.544, 23.268], [8.926, 8.548, 23.273], [7.848, 5.004, 19.582], [6.263, 6.795, 22.17], [8.93, 5.048, 23.274], [2.382, 6.8, 23.638], [3.681, 1.545, 23.27], [4.239, 8.575, 18.036], [0.039, 3.358, 18.275], [6.265, 10.297, 22.169], [-0.102, 8.55, 21.883], [3.821, 3.397, 19.351], [6.46, 1.826, 18.125], [1.828, 6.529, 15.545], [6.056, 3.4, 15.847], [8.93, 1.55, 23.274], [2.78, 8.566, 19.53], [-0.1, 1.554, 21.883], [2.427, 5.045, 21.685], [1.012, 6.799, 22.166], [9.41, 5.12, 18.008], [9.26, 1.672, 17.851], [-0.102, 5.049, 21.881], [9.04, 6.808, 19.884], [7.938, 8.791, 15.895], [6.398, 10.299, 16.472], [2.338, 1.195, 16.086], [1.526, 5.132, 17.988], [3.326, 4.36, 14.151], [8.358, 0.309, 14.609], [9.466, 8.559, 18.029], [10.517, 7.059, 13.083], [7.538, 1.713, 16.087], [1.315, 8.545, 15.861], [3.967, 1.215, 17.77], [6.56, 7.187, 14.381], [5.4, 5.32, 15.004], [2.241, 4.726, 16.069], [7.724, 7.463, 10.248], [1.769, 7.708, 11.827], [6.79, 9.46, 12.952], [9.099, 3.317, 19.732]]}, "run_times": ["melt and quench of 2 cells with the learned potential PET-MAD, 64 runs (163 atoms): 3,437 to 7,328 s each on 4 vCPUs (AMD EPYC).", "r²SCAN relaxation, 128 runs (163 atoms): 124 to 927 s each on 16 vCPUs (AMD EPYC, Intel Xeon).", "HSE06 single point, 4 runs (163 atoms): 582 to 1,084 s each on 16 vCPUs (AMD EPYC, Intel Xeon)."]}